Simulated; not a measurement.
{"formula": "Zn3V2O8", "space_group": "Cmce", "property": "band gap under pressure", "method": {"name": "r²SCAN, from cells of slightly less and more volume with the shape and atoms relaxed, at 0 K", "program": "dft", "known_error": "In our tests of r²SCAN on nine mostly stiff crystals without moments, the gap's dE/d ln V was on average 1.0 eV from the measured one and its dE/dP 7 meV per GPa, though a soft crystal's error per GPa can be many times that."}, "notes": ["The remaining notes are on the crystal's structure and ground state.", "In our tests on thirteen oxides of pentavalent V, the gap in r²SCAN was from 13% narrower than the measured one to 30% wider, and more often wider."], "caution": "Some of these results are doubtful; see the notes after them.", "structure": {"cell": {"a": 6.052, "b": 11.54, "c": 8.243}, "sites": [["Zn", "4a", 0, 0, 0], ["Zn", "8e", 0.25, 0.1361, 0.25], ["V", "8f", 0, 0.1223, 0.6202], ["O", "8f", 0, 0.0005, 0.7547], ["O", "8f", 0, 0.2501, 0.2277], ["O", "16g", 0.2284, 0.1183, 0.5011]], "relaxed_in": "r²SCAN", "starting_structure": "a calculated one from the Materials Project"}, "values": {"gap_slope_with_pressure_meV_per_GPa": -6.4, "gap_slope_with_log_volume_eV": 0.83, "least_direct_gap_slope_with_log_volume_eV": 0.88, "hydrostatic_bulk_modulus_GPa": 130}, "measured": ["The measured bulk modulus is 120 GPa, with its pressure derivative fixed at 4, by high-pressure x-ray diffraction (quoted by Sánchez-Martín et al., The Journal of Physical Chemistry C, 2023).", "Crystals usually soften as they warm, so a modulus that is measured at room temperature tends to lie below the true one at 0 K.", "Measured: bulk modulus 115 GPa (powder, high-pressure XRD to 15 GPa).", "Measured: bulk modulus 120 GPa (orthorhombic ambient phase, 300 K, high-pressure synchrotron powder XRD)."], "ground_state": {"method": "r²SCAN", "program": "dft", "energy_above_hull_meV_per_atom": 0, "band_gap_eV": 3.06, "magnetic_order": "none"}, "notes_on_the_results": {"notes": ["With 2% less and more volume (steps of 0.02 in ln V), and the shape and atoms relaxed, the pressure changes by +2.71 and −2.49 GPa, which is a bulk modulus of 130 GPa. Each 1% of volume changes a by 0.44%, b by 0.32% and c by 0.23%.", "The r²SCAN gap changes by −17 meV when squeezed and by +16 meV when stretched, so dE/d ln V is 0.83 eV and dE/dP is −6.4 meV per GPa.", "The least direct gap changes by −18 meV when squeezed and by +17 meV when stretched, so its dE/d ln V is 0.88 eV and its dE/dP is −6.8 meV per GPa.", "A slope of under 1 eV in the volume is within the method's error, so even its sign is unsure."]}, "run_times": {"this_property": ["r²SCAN relaxation in a fixed cell, 8 runs (26 atoms, 144 k-points): from 11 s (1 step) to 74 s (5 steps) on 16 vCPUs, summing to 5.2 min.", "r²SCAN single point with band energies, 3 runs (26 atoms, 45 k-points, bands at 42 k-points): 6 to 12 s each on 16 vCPUs, summing to 24 s.", "Together these used 90 vCPU-minutes."]}}